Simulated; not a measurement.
{"formula": "Y5Rh2Au2", "space_group": "Cmce", "property": "plasma frequency and Fermi velocity", "method": {"name": "r²SCAN", "program": "The DFT code and BoltzTraP2 26.3.1", "known_error": "In our tests on 28 metals, its plasma frequencies missed the measured ones by 13% in the median and were mostly too high, most of all in the magnets Fe and FeSn, at 1.7 and 2.6 times the measured."}, "notes": ["BoltzTraP2 interpolated the bands from 1567 irreducible k-points. The sums over the Fermi surface are at 300 K, without spin–orbit coupling. The plasma frequency is Drude's, unscreened. All electrons are taken to have one mean free path λ, which isn't calculated. Correlations that make electrons heavier are left out."], "structure": {"cell": {"a": 15.316, "b": 7.371, "c": 7.565}, "sites": [["Y", "4a", 0, 0, 0], ["Y", "16g", 0.1318, 0.1723, 0.3279], ["Rh", "8f", 0, 0.1287, 0.6305], ["Au", "8d", 0.2075, 0, 0]], "relaxed_in": "r²SCAN", "starting_structure": "a calculated one from the Alexandria database"}, "values": {"plasma_frequency_eV": 2.58, "rms_fermi_velocity_1e5_m_per_s": 2.87, "resistivity_times_mean_free_path_1e-16_ohm_m2": 22.8, "lowest_plasma_frequency_eV": 2.08, "highest_plasma_frequency_eV": 3.1, "resistivity_times_mean_free_path_along_best_axis_1e-16_ohm_m2": 17.3, "resistivity_times_mean_free_path_along_worst_axis_1e-16_ohm_m2": 31.4}, "ground_state": {"method": "r²SCAN", "program": "dft", "energy_above_hull_meV_per_atom": 27, "magnetic_order": "none"}, "notes_on_the_results": {"notes": ["The plasma frequency is 3.10 eV along c, 2.47 along b and 2.08 along a, with a root mean square of 2.58. On their own k-mesh, these sums have 0.74 states per eV and atom at the Fermi level.", "The resistivity times λ is 17.3 × 10⁻¹⁶ Ω m² along c, 24.0 along b and 31.4 along a, with a harmonic mean of 22.8."]}, "run_times": {"this_property": ["r²SCAN single point with band energies, 10 runs (18 atoms, 120 k-points): from 18 s (bands at 40 k-points) to 82 s (bands at 783 k-points) on 16 vCPUs (AMD EPYC), summing to 9.0 min.", "BoltzTraP2, band interpolation and Boltzmann transport, 5 runs (18 atoms): from 3 s (9 bands, 100 irreducible k-points) to 14 s (10 bands, 1,567 irreducible k-points) on 4 vCPUs (Intel Xeon), summing to 28 s.", "Together these used 2.4 vCPU-hours."]}}